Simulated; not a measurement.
{"title": "On fluorinated monoclinic HfO₂(-111), with 18.3 F per nm², one Hf atom takes 4 Cl in exchange for the surface's halide", "sort": "ligand exchange", "process": "A model of a step in thermal atomic layer etching. Materials and reagents are varied systematically, so this pair needn't be a known or workable etch.", "surface": "fluorinated monoclinic HfO₂(-111), with 18.3 F per nm². The reacting atom is one of the top Hf atoms, chosen for its bonds to F. As prepared it has 5 F and 3 O as neighbours, of which 1 F is terminal. But the starting surface here is a rebuilt form that a search found, 1.19 eV below the prepared one in r²SCAN+rVV10, in which the Hf atom has already come out onto the surface, 6.3 Å from its site, and has 6 F as neighbours. An O and an F have also traded sites 8 Å from that atom, which gives 0.2 eV of that gain.", "notation": "Each energy is that of its equation's right side less the left, so it's negative where energy is released. What isn't in square brackets is a gas.", "series": [{"series": "On fluorides and fluorinated surfaces, a metal atom takes 4 Cl in exchange for the surface's halide", "what_changes": "the surface", "here": "fluorinated monoclinic HfO₂(-111), with 18.3 F per nm²"}, {"series": "On fluorinated monoclinic HfO₂(-111), with 18.3 F per nm², one Hf atom takes 4 of an anionic ligand in exchange for the surface's halide", "what_changes": "the ligand", "here": "Cl"}, {"series": "On fluorinated monoclinic HfO₂(-111), with 18.3 F per nm², one Hf atom takes one Cl after another", "what_changes": "their number", "here": 4}, {"series": "On fluorides and fluorinated surfaces, a metal atom takes as many Cl as its valence", "what_changes": "the surface", "here": "fluorinated monoclinic HfO₂(-111), with 18.3 F per nm²"}], "method": {"slab": "The slab was cut from the bulk crystal, with 3 trilayers, of which the lowest is held. Some of the top layer's O were each exchanged for two F, at places that were sought with the learned potential PET-MAD and ranked in r²SCAN+rVV10. That layer is an oxyfluoride, with about a quarter of the F below the surface. Its back has the same ending, which is held too. For this record DFT relaxed all but the 48 held atoms of the slab's 132 (Hf₃₆O₄₈F₄₈), in a periodic cell of 11.87 by 12.09 Å at 114° (1.31 nm²) that is 30 Å high.", "dft": "Plane-wave PAW DFT in our DFT code, with a cutoff of 570 eV (around which the plane waves fade out), the Γ point alone, Gaussian smearing of 0.02 eV and a dipole correction. Each gas is one molecule in a box, at the same cutoff. Structures were converged on r²SCAN+rVV10's own forces, to 0.03 eV/Å unless a doubt says otherwise, by our optimiser, in which a learned potential only chooses the next point. Each energy is then a single point with a search for lower electronic states, magnetic ones included. The values in HSE06-D3(BJ), rev-vdW-DF2, RPBE and ωB97M-V are such single points on r²SCAN+rVV10's structures, and not those methods' own minima or saddles. RPBE has no dispersion term, so can put a state that dispersion binds, as it does a large adsorbed molecule, far too high.", "search": "Each changed surface was searched with the potential PET-MAD-S 1.6, learned from r²SCAN without spin, with D3(BJ) added, in 480 to 816 relaxations from random starts, short hot dynamics, ligands placed anew and hops of anions. Only forms in which every ligand is whole and bonded to the reacting atom, and no other metal atom has moved by over 1.6 Å, were counted. Those counts include a deeper search, from new starts and with more moves of anions, for the starting surface, the surface with 3 Cl on its Hf atom and 3 F fewer, the surface with 4 Cl on its Hf atom and 4 F fewer and the surface without its Hf atom and 4 F. The prepared surface stays the start unless DFT puts another form over 0.1 eV lower. A further search began from a form of the state before that DFT had relaxed. More starts were then made from these states' forms and their relatives' (with other ligands, or more or fewer, on this slab or a like one), and most were first relaxed and ranked with a second learned potential. Such a start led DFT to the given form of [the starting surface], [the surface with 3 Cl on its Hf atom and 3 F fewer], [the surface with 4 Cl on its Hf atom and 4 F fewer] and [the surface without its Hf atom and 4 F]. This record's counts and times leave out that ranking, and the starts that weren't kept. Molecules' shapes and spins were searched with the learned potential OrbMol-v2. DFT relaxed the lowest one or few of each, and its own lowest is given. A lower form may exist."}, "known_errors": ["This sort missed our check against the temperatures at which chlorosilanes and TiCl₄ begin to etch fluoride powders, which tests only an order. Over 17 cases, the energy of an atom's whole removal from one flat face in r²SCAN+rVV10 put 28 of 38 like pairs (74%) in the measured order, where the mark was 75% and chance gives 50%. Those cases rest on seven slabs, and no other ligand or sort of surface was tested.", "A search with twice the effort and another seed led DFT to a form of one of the changed surfaces over 0.1 eV lower in 11 of 46 repeated cases (by up to 1.33 eV). Those repeats were made without any deeper search. On halides, slabs with 1.5 to 2.1 times the atoms changed 12 cases' energies by 0.076 eV on average (2.1% of their mean size), and by at most 0.22. VASP, on the same structures and where it found the same total moments, changed 26 cases' energies by 0.035 eV on average (1.3% of their mean size), and by at most 0.18. A finer k-mesh changed 24 cases' energies by 0.007 eV on average (0.2% of their mean size), and by at most 0.08.", "With two or more ligands on the atom, one search alone can miss a far lower form. ", "Molecules and crystals passed our check of the changes between like cases, against measured or tabulated enthalpies, which include the vibrations that these energies lack. r²SCAN+rVV10's mean errors, with their shares of the enthalpies' mean size, were 0.17 eV (5%) for 19 sublimations of halides, 0.10 eV (9%) for 13 gaseous dimers and adducts, 0.31 eV (33%) for 9 gas reactions that each exchange two to four F for Cl (half of it from InF₃ alone) and 0.33 eV (35%) for 4 reactions that form gaseous acetylacetonates. In the first two groups its values mostly lie above the enthalpies. On r²SCAN+rVV10's structures the four shares were 4, 8, 50 and 52% in HSE06-D3(BJ); 11, 10, 39 and 46% in rev-vdW-DF2; 43, 42, 41 and 53% in RPBE; 4, 5, 35 and 24% in ωB97M-V.", "Energies are electronic ones, extrapolated to no smearing, with no zero-point, thermal or entropy terms and no spin–orbit coupling. They hold for this slab and coverage, and the slab's size wasn't varied for this case.", "These are differences between minima. No barrier was calculated, nor any decomposition of the ligands, and each gas is the one written molecule, though some would condense or form larger ones."], "values": [{"quantity": "energy to take up the last ligand from its acid", "definition": "[the surface with 3 Cl on its Hf atom and 3 F fewer] + HCl → [the surface with 4 Cl on its Hf atom and 4 F fewer] + HF", "eV": {"r²SCAN+rVV10": 0.52, "HSE06-D3(BJ)": 0.36, "rev-vdW-DF2": 0.48, "RPBE": 0.6, "ωB97M-V": 0.49}, "agreement": "The 4 methods with dispersion agree on the sign, and span 0.16 eV, or 31% of r²SCAN+rVV10's value. RPBE, without dispersion, has the same sign as r²SCAN+rVV10."}, {"quantity": "energy for the atom to leave with its ligands", "definition": "[the surface with 4 Cl on its Hf atom and 4 F fewer] → [the surface without its Hf atom and 4 F] + HfCl₄", "eV": {"r²SCAN+rVV10": 2.28, "HSE06-D3(BJ)": 2.29, "rev-vdW-DF2": 1.77, "RPBE": 0.32, "ωB97M-V": 2.45}, "agreement": "The 4 methods with dispersion agree on the sign, and span 0.68 eV, or 30% of r²SCAN+rVV10's value. RPBE, without dispersion, has the same sign as r²SCAN+rVV10."}, {"quantity": "energy for the atom to leave as its plain halide", "definition": "[the starting surface] → [the surface without its Hf atom and 4 F] + HfF₄", "eV": {"r²SCAN+rVV10": 2.78, "HSE06-D3(BJ)": 2.59, "rev-vdW-DF2": 2.19, "RPBE": 1.03, "ωB97M-V": 2.87}, "agreement": "The 4 methods with dispersion agree on the sign, and span 0.68 eV, or 24% of r²SCAN+rVV10's value. RPBE, without dispersion, has the same sign as r²SCAN+rVV10."}, {"quantity": "energy of the whole removal from this site", "definition": "[the starting surface] + 4 HCl → [the surface without its Hf atom and 4 F] + HfCl₄ + 4 HF", "eV": {"r²SCAN+rVV10": 3.54, "HSE06-D3(BJ)": 3.08, "rev-vdW-DF2": 3.03, "RPBE": 1.92, "ωB97M-V": 3.62}, "agreement": "The 4 methods with dispersion agree on the sign, and span 0.59 eV, or 17% of r²SCAN+rVV10's value. RPBE, without dispersion, has the same sign as r²SCAN+rVV10."}, {"quantity": "energy to take up the last ligand from another reagent", "definition": "[the surface with 3 Cl on its Hf atom and 3 F fewer] + SiCl₄ → [the surface with 4 Cl on its Hf atom and 4 F fewer] + SiFCl₃", "eV": {"r²SCAN+rVV10": -0.02, "HSE06-D3(BJ)": -0.07, "rev-vdW-DF2": 0.0, "RPBE": 0.14, "ωB97M-V": -0.04}, "agreement": "The 4 methods with dispersion span 0.07 eV."}, {"quantity": "energy of the whole removal from this site by that reagent", "definition": "[the starting surface] + 4 SiCl₄ → [the surface without its Hf atom and 4 F] + HfCl₄ + 4 SiFCl₃", "eV": {"r²SCAN+rVV10": 1.37, "HSE06-D3(BJ)": 1.34, "rev-vdW-DF2": 1.11, "RPBE": 0.08, "ωB97M-V": 1.53}, "agreement": "The 4 methods with dispersion agree on the sign, and span 0.42 eV, or 31% of r²SCAN+rVV10's value. RPBE, without dispersion, has the same sign as r²SCAN+rVV10."}], "notes": ["In the search for the surface with 4 Cl on its Hf atom and 4 F fewer, the learned potential met a form 0.16 eV below the given one, in which a ligand was no longer bonded to the reacting atom, and which DFT didn't calculate. That form was passed over, so the state may be metastable."], "states": {"about": "All of these are r²SCAN+rVV10's, unless a key names another method. An atom's number is its place in the cell, and a bonded neighbour is any atom within about 1.3 times the sum of the covalent radii. A slab's gap and edges are those of the whole thin slab at its k-points, surface states and underside included, so they aren't the material's own. Where a molecule has no bound empty level, its LUMO is a state of its box. The dipole is the whole cell's, and is positive where its positive end is on top. Numbers differ from state to state. Positions are those of the reacting atom, its ligands and their bonded neighbours, or of the atoms around a vacancy, with the vacuum along +z.", "each": [{"state": "the starting surface", "formula": "Hf₃₆O₄₈F₄₈", "other_starts_relaxed_by_dft_lie_higher_by_eV": [0.22, 0.35, 0.62, 0.67, 0.68, 0.76, 0.77, 0.9, 1.19], "bonded_neighbours_Å": {"Hf112": "F127 1.88, F131 1.89, F95 1.89, F125 2.19, F130 2.20, F128 2.22"}, "bonds_that_tie_it_to_the_surface_Å": {"Hf112": [2.19, 2.2, 2.22]}, "bader_charges_e": {"Hf112": 2.85}, "gap_eV": {"r²SCAN+rVV10": 5.09, "HSE06-D3(BJ)": 6.27}, "band_edges_from_the_vacuum_eV": {"r²SCAN+rVV10": {"highest_filled": -9.91, "lowest_empty": -4.83}, "HSE06-D3(BJ)": {"highest_filled": -10.78, "lowest_empty": -4.51}}, "dipole_e_Å": -0.24, "positions_Å": "F95 0.26 -3.77 18.75; Hf112 -0.50 -2.18 18.07; F125 -1.22 -0.74 16.59; F127 -1.98 -1.86 19.19; F128 0.85 -2.43 16.33; F130 -1.84 -3.41 16.84; F131 0.70 -0.86 18.68"}, {"state": "the surface with 3 Cl on its Hf atom and 3 F fewer", "formula": "Hf₃₆O₄₈Cl₃F₄₅", "other_starts_relaxed_by_dft_lie_higher_by_eV": [0.21, 0.47, 0.48, 0.59, 0.61, 0.97, 0.97, 1.06, 1.11], "bonded_neighbours_Å": {"Hf111": "F123 2.18, F128 2.19, F126 2.22, Cl131 2.32, Cl130 2.32, Cl132 2.32"}, "bonds_that_tie_it_to_the_surface_Å": {"Hf111": [2.18, 2.19, 2.22]}, "ligands'_bonds_to_metal_atoms_Å": ["Cl: Cl130–Hf111 2.32", "Cl: Cl131–Hf111 2.32", "Cl: Cl132–Hf111 2.32"], "rise_from_its_starting_place_Å": 0.02, "bader_charges_e": {"Hf111": 2.6, "Cl130": -0.6, "Cl131": -0.6, "Cl132": -0.61, "sum over the ligands": -1.81}, "gap_eV": {"r²SCAN+rVV10": 3.62, "HSE06-D3(BJ)": 4.56}, "dipole_e_Å": -0.24}, {"state": "the surface with 4 Cl on its Hf atom and 4 F fewer", "formula": "Hf₃₆O₄₈Cl₄F₄₄", "other_starts_relaxed_by_dft_lie_higher_by_eV": [0.16, 0.22, 0.23, 0.48, 0.78, 0.82, 0.88, 0.9], "bonded_neighbours_Å": {"Hf111": "F127 2.19, F125 2.20, Cl130 2.31, Cl129 2.32, Cl131 2.32, Cl132 2.71"}, "bonds_that_tie_it_to_the_surface_Å": {"Hf111": [2.19, 2.2]}, "ligands'_bonds_to_metal_atoms_Å": ["Cl: Cl129–Hf111 2.32", "Cl: Cl130–Hf111 2.31", "Cl: Cl131–Hf111 2.32", "Cl: Cl132–Hf103 2.49, Cl132–Hf111 2.71"], "rise_from_its_starting_place_Å": 0.15, "bader_charges_e": {"Hf111": 2.55, "Cl129": -0.59, "Cl130": -0.59, "Cl131": -0.6, "Cl132": -0.67, "sum over the ligands": -2.45}, "gap_eV": {"r²SCAN+rVV10": 3.66, "HSE06-D3(BJ)": 4.61}, "band_edges_from_the_vacuum_eV": {"r²SCAN+rVV10": {"highest_filled": -8.47, "lowest_empty": -4.81}, "HSE06-D3(BJ)": {"highest_filled": -9.09, "lowest_empty": -4.48}}, "dipole_e_Å": -0.22, "positions_Å": "Hf103 -1.75 -0.38 14.64; Hf111 -0.27 -2.61 18.22; F125 0.87 -2.48 16.35; F127 -1.77 -3.42 16.86; Cl129 1.34 -1.24 19.18; Cl130 -1.93 -2.50 19.83; Cl131 0.66 -4.69 18.65; Cl132 -1.28 -0.36 17.09"}, {"state": "HCl", "formula": "HCl", "bonded_neighbours_Å": {"H1": "Cl2 1.28"}, "bader_charges_e": {"H1": 0.29, "Cl2": -0.29}}, {"state": "HF", "formula": "HF", "bonded_neighbours_Å": {"H1": "F2 0.92"}, "bader_charges_e": {"H1": 0.72, "F2": -0.72}}, {"state": "the surface without its Hf atom and 4 F", "formula": "Hf₃₅O₄₈F₄₄", "other_starts_relaxed_by_dft_lie_higher_by_eV": [0.29, 0.32, 0.35, 0.35, 0.69, 0.93, 1.0, 1.0, 1.02, 1.18], "bonded_neighbours_Å": {"F124": "Hf105 1.89", "F126": "Hf111 1.89", "F121": "Hf103 1.89", "Hf105": "F124 1.89, F100 2.22, O93 2.11, O110 2.14, O88 2.18, O86 2.21, O80 2.23", "F123": "Hf106 1.90", "Hf112": "F127 1.87, F116 2.10, F99 2.22, F113 2.43, O85 2.05, O110 2.12, O88 2.14", "Hf106": "F123 1.90, F119 2.18, O89 2.10, O108 2.12, O85 2.14, O91 2.23, O79 2.27"}, "gap_eV": {"r²SCAN+rVV10": 5.04, "HSE06-D3(BJ)": 6.23}, "dipole_e_Å": -0.01, "positions_Å": "Hf105 -3.50 9.35 14.50; Hf106 2.61 13.06 14.53; Hf112 -0.61 10.79 15.18; F121 -6.46 10.78 16.63; F123 2.82 12.85 16.41; F124 -3.72 9.42 16.38; F126 -7.11 7.24 16.94"}, {"state": "HfCl₄", "formula": "HfCl₄", "bonded_neighbours_Å": {"Hf1": "Cl5 2.30, Cl4 2.30, Cl2 2.30, Cl3 2.30"}, "bader_charges_e": {"Hf1": 2.39, "Cl2": -0.6, "Cl3": -0.6, "Cl4": -0.6, "Cl5": -0.6}, "homo_lumo_gap_eV": {"r²SCAN+rVV10": 5.88, "HSE06-D3(BJ)": 6.82}, "positions_Å": "Hf1 7.74 7.34 7.63; Cl2 6.15 6.39 6.27; Cl3 7.35 9.60 7.80; Cl4 7.63 6.39 9.72; Cl5 9.83 6.98 6.74"}, {"state": "HfF₄", "formula": "HfF₄", "bonded_neighbours_Å": {"Hf1": "F5 1.89, F2 1.89, F4 1.89, F3 1.89"}, "bader_charges_e": {"Hf1": 2.78, "F5": -0.69}}, {"state": "SiCl₄", "formula": "SiCl₄", "bonded_neighbours_Å": {"Si1": "Cl3 2.02, Cl2 2.02, Cl5 2.02, Cl4 2.02"}, "bader_charges_e": {"Si1": 3.03, "Cl5": -0.76}}, {"state": "SiFCl₃", "formula": "SiCl₃F", "bonded_neighbours_Å": {"Si1": "F2 1.57, Cl3 2.01, Cl4 2.01, Cl5 2.01"}, "bader_charges_e": {"Si1": 3.14, "F2": -0.86, "Cl5": -0.76}}]}, "run_times": ["r²SCAN+rVV10 relaxation in our DFT code, with the learned potential PET-MAD choosing the steps, 62 runs (127 to 132 atoms): 49 to 270 s each on 16 vCPUs (AMD EPYC, AMD EPYC 9755, Intel Xeon, Intel Xeon 6975P-C).", "r²SCAN+rVV10 single point in our DFT code, with a search for lower electronic states, 62 runs (127 to 132 atoms): 107 to 761 s each on 16 vCPUs (AMD EPYC, AMD EPYC 9755, Intel Xeon).", "search for low forms with the learned potential PET-MAD and D3(BJ), 16 runs (127 to 132 atoms): 733 to 7,821 s each on 16 vCPUs (AMD EPYC, Intel Xeon).", "search for low forms with the learned potential PET-MAD and D3(BJ), 4 runs (132 atoms): 2,048 to 3,143 s each on 32 vCPUs (AMD EPYC, Intel Xeon).", "rev-vdW-DF2 single point in our DFT code, with a search for lower electronic states, 5 runs (127 to 132 atoms): 71 to 181 s each on 16 vCPUs (AMD EPYC, AMD EPYC 9755).", "RPBE single point in our DFT code, with a search for lower electronic states, 5 runs (127 to 132 atoms): 51 to 153 s each on 16 vCPUs (AMD EPYC, AMD EPYC 9755).", "HSE06-D3(BJ) single point in our DFT code, with a search for lower electronic states, 5 runs (127 to 132 atoms): 23 to 31 s each on one H100.", "ωB97M-V single point in our DFT code, with a search for lower electronic states, 5 runs (127 to 132 atoms): 56 to 66 s each on one H100.", "search for a molecule's low forms with the learned potential OrbMol-v2, 6 runs (2 to 5 atoms): 9 to 18 s each on 8 vCPUs (AMD EPYC, Intel Xeon).", "r²SCAN+rVV10 relaxation of a molecule in our DFT code, with the learned potential OrbMol-v2 choosing the steps, 6 runs (2 to 5 atoms): 12 to 21 s each on 16 vCPUs (AMD EPYC).", "r²SCAN+rVV10 single point of a molecule in our DFT code, with a search for lower electronic states, 6 runs (2 to 5 atoms): 31 to 57 s each on 8 vCPUs (AMD EPYC).", "rev-vdW-DF2 single point of a molecule in our DFT code, with a search for lower electronic states, 6 runs (2 to 5 atoms): 18 to 26 s each on 8 vCPUs (AMD EPYC).", "RPBE single point of a molecule in our DFT code, with a search for lower electronic states, 6 runs (2 to 5 atoms): 9 to 12 s each on 8 vCPUs (AMD EPYC).", "HSE06-D3(BJ) single point of a molecule in our DFT code, with a search for lower electronic states, 4 runs (2 to 5 atoms): 17 to 28 s each on 8 vCPUs (AMD EPYC).", "ωB97M-V single point of a molecule in our DFT code, with a search for lower electronic states, 4 runs (2 to 5 atoms): 60 to 99 s each on 8 vCPUs (AMD EPYC).", "HSE06-D3(BJ) single point of a molecule in our DFT code, with a search for lower electronic states (5 atoms): 12 s on one H100.", "ωB97M-V single point of a molecule in our DFT code, with a search for lower electronic states (5 atoms): 16 s on one H200.", "HSE06-D3(BJ) single point of a molecule in our DFT code, with a search for lower electronic states (5 atoms): 11 s on one H200.", "ωB97M-V single point of a molecule in our DFT code, with a search for lower electronic states (5 atoms): 17 s on one H100."]}